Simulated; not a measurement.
{"formula": "RbYS2", "space_group": "R-3m", "property": "Seebeck coefficient against doping and temperature", "of": {"carriers": "holes"}, "method": {"name": "Boltzmann equation at a constant relaxation time, on HSE06's bands with spin–orbit coupling, as our own script fitted them to its levels and r²SCAN's", "program": "The DFT code and BoltzTraP2 26.3.1", "known_error": "In our only tests with gaps over 1 eV in r²SCAN, on three oxides and TiCoSb, whose gaps reach 2.2 eV, it fell short of all 14 measured coefficients, typically by a third."}, "notes": ["BoltzTraP2 interpolated the bands from 257 k-points that symmetry leaves distinct, and misses further points near the edges by about 1 meV.", "Each mass is that of one parabolic band with as many holes and the same conductivity or Seebeck coefficient.", "The values without an axis are for grains of all orientations side by side.", "While one sign of carrier conducts, the coefficient depends on how the relaxation time changes with energy, and not on its length. The second set of values has scattering in proportion to the density of states, which in doped crystals missed measurements by more, nearly always falling short, and sometimes had the wrong sign.", "Doping only moves the Fermi level in the static crystal's bands, which is crude at 10²¹ per cm³. Phonon drag and polarons are left out, and whether the crystal can be so doped or so heated isn't calculated.", "The remaining notes are on the crystal's structure and ground state.", "The gap in r²SCAN+rVV10 is typically 20 to 30% too narrow, by our tests."], "caution": "Some of these results are doubtful; see the notes after them.", "structure": {"cell": {"a": 4.046, "c": 22.828}, "sites": [["Rb", "3a", 0, 0, 0], ["Y", "3b", 0, 0, 0.5], ["S", "6c", 0, 0, 0.2313]], "relaxed_in": "r²SCAN+rVV10", "starting_structure": "a measured one from the Crystallography Open Database"}, "values": {"net_doping_per_cm3": [1e+18, 1e+19, 1e+20, 1e+21], "seebeck_coefficient_microvolt_per_K": {"300 K": [515, 323, 166, 45], "600 K": [643, 446, 257, 104], "900 K": [716, 518, 325, 158]}, "seebeck_coefficient_with_scattering_by_density_of_states_microvolt_per_K": {"300 K": [416, 225, 80, 6], "600 K": [543, 346, 166, 32], "900 K": [617, 419, 228, 69]}, "seebeck_coefficient_by_axis_microvolt_per_K": {"a": {"300 K": [517, 325, 168, 43], "600 K": [643, 446, 257, 98], "900 K": [713, 515, 321, 153]}, "c": {"300 K": [496, 302, 133, 91], "600 K": [642, 446, 266, 185], "900 K": [761, 563, 374, 220]}}, "conductivity_over_relaxation_time_1e18_per_ohm_m_s": {"300 K": [0.031, 0.3, 2.7, 21], "600 K": [0.025, 0.24, 2.3, 18], "900 K": [0.02, 0.2, 1.9, 16]}, "conductivity_over_relaxation_time_by_axis_1e18_per_ohm_m_s": {"a": {"300 K": [0.043, 0.42, 3.8, 30], "600 K": [0.035, 0.34, 3.3, 25], "900 K": [0.028, 0.28, 2.7, 22]}, "c": {"300 K": [0.0067, 0.066, 0.54, 2.6], "600 K": [0.0045, 0.045, 0.42, 3.6], "900 K": [0.0041, 0.041, 0.4, 4.0]}}, "fermi_level_below_the_valence_band_top_eV": {"300 K": [-0.08, -0.02, 0.06, 0.21], "600 K": [-0.24, -0.12, 0.0, 0.18], "900 K": [-0.44, -0.26, -0.07, 0.15]}, "conductivity_mass_in_electron_masses": {"300 K": [0.91, 0.93, 1.0, 1.4], "600 K": [1.1, 1.2, 1.2, 1.6], "900 K": [1.4, 1.4, 1.5, 1.8]}, "seebeck_mass_in_electron_masses": {"300 K": [1.2, 1.2, 1.5, 1.5], "600 K": [1.6, 1.6, 1.7, 1.9], "900 K": [1.9, 1.9, 1.9, 2.2]}, "highest_power_factor_over_relaxation_time_1e10_W_per_m_K2_s": {"300 K": 8.9, "600 K": 21, "900 K": 40}, "doping_at_that_power_factor_per_cm3": {"300 K": 3e+20, "600 K": 5e+20, "900 K": 1e+21}, "seebeck_coefficient_at_that_power_factor_microvolt_per_K": {"300 K": 115, "600 K": 148, "900 K": 158}, "gap_of_these_bands_eV": 3.22}, "ground_state": {"method": "r²SCAN+rVV10", "program": "dft", "energy_above_hull_meV_per_atom": 0, "magnetic_order": "none"}, "notes_on_the_results": {"notes": ["The bands are r²SCAN's, corrected by a fit to HSE06's own levels at 56 k-points. Near the edges the fit misses a point that is left out of it by about 1 meV, on average.", "The bands have a gap of 3.22 eV, against a gap of 2.66 eV in r²SCAN with spin–orbit coupling.", "Within 0.3 eV of their top, the valence bands have maxima at Γ (one valley) and at Γ (one valley, 0.07 eV lower).", "The highest power factor is sought among the dopings of 10¹⁷ to 10²¹ per cm³ that give the coefficient the carriers' own sign, and leave the Fermi level within 0.5 eV of the gap. At 900 K it is still rising at one of those limits."]}, "run_times": {"this_property": ["r²SCAN single point, 2 runs (4 atoms): 4 s (100 k-points) and 6 s (392 k-points) on 4 vCPUs (AMD EPYC).", "r²SCAN single point with band energies, 2 runs (4 atoms, 100 k-points): 4 s (bands at 8 k-points) and 6 s (bands at 68 k-points) on 4 vCPUs (AMD EPYC).", "r²SCAN+SOC single point with band energies, 2 runs (4 atoms, 100 k-points): 7 s (bands at 8 k-points) and 13 s (bands at 48 k-points) on 4 vCPUs (AMD EPYC).", "r²SCAN+SOC single point with band energies, 2 runs (4 atoms, 100 k-points): 7 s (bands at 106 k-points) and 8 s (bands at 143 k-points) on 16 vCPUs (AMD EPYC).", "Gaussian-process model of a hybrid's correction to the bands, 3 runs: 1 to 2 s each on 4 vCPUs (AMD EPYC), summing to 5 s.", "HSE06+SOC single point with band energies, 2 runs (4 atoms, 49 k-points, light settings): 27 s (bands at 20 k-points) and 35 s (bands at 28 k-points) on 16 vCPUs (AMD EPYC).", "BoltzTraP2, band interpolation and Boltzmann transport (4 atoms, 4 bands, 257 irreducible k-points): 5 s on 4 vCPUs (AMD EPYC).", "BoltzTraP2, band interpolation and search for valleys (4 atoms, 4 bands, 257 irreducible k-points): 4 s on 4 vCPUs (AMD EPYC).", "Together these used 24 vCPU-minutes."]}}